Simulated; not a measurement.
{"formula": "InGaP2", "space_group": "R3m", "property": "surface energy and band edges", "of": {"face": "(1 1 -2 0)", "termination": "InGaP2, with InGaP2 at 2.01 Å beneath it as cut"}, "method": {"name": "r²SCAN on a slab, with HSE06 for the band edges that are marked so", "program": "dft", "known_error": "In our tests on ten faces, ionisation energies were on average 0.4 eV off in HSE06 and 0.8 in r²SCAN, and up to 1.1 and 1.7 too low (MgO), and seven faces' affinities 0.3 and 0.4 eV off on average, and up to 0.9 and 1.2; the surface energy is untested."}, "notes": ["The cut breaks 4.4 Ga–P (2.43 Å) and 4.4 In–P (2.50 Å) bonds per nm², for the two new faces together.", "The slab is bare and stoichiometric. A learned potential (PET-OMat) chose its cut and starting positions, from which r²SCAN relaxed it, with its middle held. A reconstruction may have been missed."], "caution": "The crystal's structure or ground state is in some doubt; see the notes after the results.", "structure": {"cell": {"a": 4.014, "c": 19.761}, "sites": [["In", "3a", 0, 0, 0], ["Ga", "3a", 0, 0, 0.4997], ["P", "3a", 0, 0, 0.1293], ["P", "3a", 0, 0, 0.6187]], "relaxed_in": "r²SCAN", "starting_structure": "a calculated one from the Materials Project", "slab": {"atoms": 40, "thickness_A": 20.1, "surface_cell": {"a": 6.95, "b": 6.98, "gamma": 70.6}}}, "values": {"surface_energy_J_per_m2": 0.71, "ionisation_energy_eV": 5.27, "electron_affinity_eV": 4.18, "ionisation_energy_hse06_eV": 5.49, "electron_affinity_hse06_eV": 4.0, "gap_at_face_eV": 1.09, "tensile_surface_stress_averaged_over_directions_N_per_m": 0.6, "outer_atoms_move_out_from_slab_middle_A": {"P": {"least": 0.0, "greatest": 0.38}, "Ga": -0.54, "In": -0.31}}, "ground_state": {"method": "r²SCAN", "program": "dft", "energy_above_hull_meV_per_atom": 42, "magnetic_order": "none"}, "notes_on_the_results": {"notes": ["The remaining notes are on the crystal's structure and ground state.", "Another structure of this formula, one from Alexandria in space group I-42d, lies 30 meV per atom below the crystal.", "At its size, the gap in r²SCAN is typically 20 to 40% too narrow, by our tests, and can be under half the real one."]}, "run_times": {"this_property": ["The learned potential PET-OMat, first guess at the structure, which DFT may not use (4 atoms): 8 s on 4 vCPUs (AMD EPYC).", "The learned potential PET-OMat, screening and relaxations of candidate slabs, 3 runs (at most 128 atoms): from 41 s (1 face) to 2.5 min (12 faces) on 16 vCPUs (AMD EPYC), summing to 4.0 min.", "r²SCAN relaxation in a fixed cell (28 atoms, 9 k-points, cell with vacuum, 4 steps): 4.2 min on 4 vCPUs (AMD EPYC 7571).", "r²SCAN relaxation in a fixed cell, 6 runs (cell with vacuum): from 12 s (28 atoms, 8 k-points, 4 steps) to 2.6 min (56 atoms, 30 k-points, 5 steps) on 16 vCPUs (AMD EPYC), summing to 5.4 min.", "r²SCAN single point, 8 runs: from 4 s (4 atoms, 108 k-points) to 1.7 min (28 atoms, 10 k-points, cell with vacuum) on 4 vCPUs, summing to 4.3 min.", "r²SCAN single point, 8 runs: from 18 s (40 atoms, 10 k-points, cell with vacuum) to 2.4 min (56 atoms, 56 k-points, cell with vacuum) on 16 vCPUs (AMD EPYC), summing to 6.9 min.", "r²SCAN single point (40 atoms, 20 k-points, cell with vacuum): 4 s on one H100 GPU.", "r²SCAN single point with band energies, 2 runs (40 atoms, cell with vacuum): 40 s (9 k-points, bands at 20 k-points) and 48 s (10 k-points, bands at 21 k-points) on 16 vCPUs (AMD EPYC).", "r²SCAN single point with band energies, 2 runs (4 atoms, bands at 1 k-point): 5 s (196 k-points) and 6 s (108 k-points) on 4 vCPUs (AMD EPYC).", "HSE06 single point with band energies (4 atoms, 196 k-points, bands at 1 k-point): 15 s on 16 vCPUs (AMD EPYC).", "HSE06 single point, 3 runs (cell with vacuum): from 3.7 min (28 atoms, 4 k-points) to 18 min (40 atoms, 9 k-points) on 16 vCPUs (AMD EPYC), summing to 27 min.", "Together these used 13 vCPU-hours and 4 s of an H100.", "These runs were for 3 cuts of its faces together."]}}